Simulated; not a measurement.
{"formula": "W4Pt5Cu", "space_group": "P4/mmm", "property": "electric field gradients and quadrupole couplings", "method": {"name": "r²SCAN", "program": "dft", "known_error": "These runs use's own PAW data, which differ from the ground state's."}, "notes": ["The gradients are for atoms at rest. Vzz is the tensor's principal value of largest size. A coupling is the size of eQVzz/h, for the isotope's tabulated quadrupole moment Q (Stone, IAEA, INDC(NDS)-0833, 2021). A site's number counts its element's sites in the structure's order.", "Spin–orbit coupling is left out, which can move the gradients at and beside W and Pt. In our tests it moved some heavy elements' by next to nothing, and Bi's in Bi₂Se₃ by over half."], "caution": "Some of these results are doubtful; see the notes after them.", "structure": {"cell": {"a": 2.733, "c": 19.962}, "sites": [["W", "2g", 0, 0, 0.1031], ["W", "2g", 0, 0, 0.3101], ["Pt", "1c", 0.5, 0.5, 0], ["Pt", "2h", 0.5, 0.5, 0.2062], ["Pt", "2h", 0.5, 0.5, 0.4068], ["Cu", "1b", 0, 0, 0.5]], "relaxed_in": "r²SCAN", "starting_structure": "a calculated one from the Alexandria database"}, "values": {"sites": {"W1": {"Vzz_1e21_V_per_m2": 2.85, "asymmetry": 0.0}, "W2": {"Vzz_1e21_V_per_m2": 3.1, "asymmetry": 0.0}, "Pt1": {"Vzz_1e21_V_per_m2": -12.3, "asymmetry": 0.0, "Vzz_axis": "along c"}, "Pt2": {"Vzz_1e21_V_per_m2": -15.2, "asymmetry": 0.0, "Vzz_axis": "along c"}, "Pt3": {"Vzz_1e21_V_per_m2": 3.0, "asymmetry": 0.0, "Vzz_axis": "along c"}, "Cu": {"Vzz_1e21_V_per_m2": 2.74, "asymmetry": 0.0, "isotope": "63Cu", "quadrupole_coupling_size_MHz": 14.6, "highest_NQR_line_MHz": 7.29}}}, "ground_state": {"method": "r²SCAN", "program": "dft", "energy_above_hull_meV_per_atom": 59, "magnetic_order": "none"}, "notes_on_the_results": {"notes": ["By Löwdin's projections in the DFT code, Pt1's d orbitals hold 8.81 electrons, and dxy + dx²−y² − (dxz + dyz)/2 − dz² is +0.06, with z along the axis of Vzz; Pt2's d orbitals hold 8.81 electrons, and dxy + dx²−y² − (dxz + dyz)/2 − dz² is +0.03, with z along the axis of Vzz; Pt3's d orbitals hold 8.93 electrons, and dxy + dx²−y² − (dxz + dyz)/2 − dz² is −0.02, with z along the axis of Vzz. These counts move charge from anions to cations, so they compare only between sites with like neighbours, and to about 0.03 electron. A positive imbalance makes Vzz more positive, but uneven p orbitals, which aren't counted, often outweigh it.", "The gradient at Pt1, Pt2 and Pt3 is what is left of large parts that cancel.", "At W1, W2 and Cu, a coarser mesh of k-points may change the gradient by up to a quarter, or by 0.04 × 10²¹ V/m² where it is small.", "We haven't compared a gradient at W1, W2, Pt1, Pt2 and Pt3 with measurement, so the known error doesn't cover it."]}, "run_times": {"this_property": ["r²SCAN single point with electric field gradients (10 atoms, 2,646 k-points): 71 s on 4 vCPUs (Intel Xeon).", "r²SCAN single point with electric field gradients on a coarser k-mesh as a check (10 atoms, 1,296 k-points): 63 s on 4 vCPUs (Intel Xeon).", "r²SCAN single point (10 atoms, 676 k-points): 32 s on 4 vCPUs (AMD EPYC).", "Together these used 11 vCPU-minutes."]}}